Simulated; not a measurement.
{"formula": "BaNiO3", "space_group": "P6_3/mmc", "property": "point defect", "of": {"defect": "Ni on Ba's site"}, "method": {"name": "r²SCAN supercell at one k-point, searched from several starting structures in PBEsol, corrected for its size, and set against HSE06's band edges", "program": "VASP 6.6.1, with our DFT code for the band edges and the permittivity, and pydefect 0.10.1 for the correction", "known_error": "This sort of defect wasn't checked systematically, but donors' levels deeper than 0.1 eV were 0.4 eV from measured ones on average, and anion vacancies' 0.6 eV; formation energies were 0.5 eV off for Schottky and Frenkel pairs, nearly all in halides, and a like calculation of neutral oxygen vacancies was 0.8 eV off."}, "notes": ["Charges from +4 to −2 were calculated, in a supercell of 60 atoms whose images lie 9.6 Å apart. There, at one mean-value k-point, away from Γ, VASP relaxed 29 defect structures with PBEsol, and then, with r²SCAN, the best at each charge that the defect held. A relaxation stops, often at its first step in the second functional, once it is predicted to gain under 4 meV more in the first or 8 meV in the second, and that gain is counted. One that runs out of steps may have up to 50 meV left. The size correction (after Kumagai and Oba) uses a static permittivity of 12 to 103 by axis.", "The remaining notes are on the crystal's structure and ground state.", "The gap in r²SCAN is typically 20 to 30% too narrow, by our tests."], "caution": "Some of these results are doubtful; see the notes after them.", "structure": {"cell": {"a": 5.65, "c": 4.779}, "sites": [["Ba", "2c", "1/3", "2/3", 0.25], ["Ni", "2a", 0, 0, 0], ["O", "6h", 0.8533, 0.7066, 0.25]], "relaxed_in": "r²SCAN", "starting_structure": "a measured one from the Crystallography Open Database"}, "values": {"stable_charges": null, "transition_levels": null, "formation_energy_with_fermi_level_at_valence_band_top_eV": null, "formation_energy_with_fermi_level_in_mid_gap_eV": null}, "ground_state": {"method": "r²SCAN", "program": "our DFT code", "energy_above_hull_meV_per_atom": 0, "magnetic_order": "none"}, "notes_on_the_results": {"notes": ["The band edges are HSE06's, by our DFT code, 3.3 eV apart. Aligned by the mean electrostatic potential, HSE06's valence-band top lies 1.19 eV below r²SCAN's, and its conduction-band bottom 0.45 eV above r²SCAN's, whose gap is 1.61 eV with the supercell's settings. Unless it is said below, a deep level stays put while those edges move, so its depth changes by that edge's shift.", "The defect's levels aren't settled, since at a charge of 0 and −2 the whole cell rearranged. Started from the same rearrangement, the perfect supercell gains nothing that matters in PBEsol, so the rearrangement is the defect's own, and reaches too far for this cell.", "The study goes on without counting those runs of the defect, so none of the numbers below is settled. That leaves no calculated state at a charge of −2, though one there may be stable. It may lie far lower, so any formation energy below may be far too high, and any charge beyond those that were calculated is a guess. As the Fermi level rises through the gap, the defect's charge goes from +1 to 0, then −1. (+1/0) lies 1.34 eV above the valence-band top and 1.91 eV below the conduction-band bottom. (0/−1) lies 2.05 eV above the valence-band top and 1.20 eV below the conduction-band bottom. But one of the defect's orbitals is on the border between those that move with their band edge and those that don't, which leaves its donor level (between 1.91 and 3.10 eV below the conduction-band bottom) unsettled.", "At a charge of +1, with one unpaired electron and 60% of the atoms' spin on one Ni, it has 4 O at 1.89 Å, where Ba had 12 O at 2.83 to 3.01 Å (of which 8 O are now 3.24 to 4.41 Å away), and lies 1.7 Å off the site. At a charge of 0, with two unpaired electrons and 81% of the atoms' spin on one Ni, it has 5 O at 1.94 to 2.98 Å, where Ba had 12 O at 2.83 to 3.01 Å (of which 7 O are now 3.05 to 4.06 Å away), and lies 1.1 Å off the site. At a charge of −1, with one unpaired electron and 55% of the atoms' spin on one Ni, it has 4 O at 1.85 to 1.97 Å, where Ba had 12 O at 2.83 to 3.01 Å (of which 8 O are now 3.24 to 4.41 Å away), and lies 1.6 Å off the site.", "Formation energy, not settled: 3.17 eV with the Fermi level in mid-gap (1.82 eV at the valence-band top and 1.97 eV at the conduction-band bottom), under the conditions of growth that favour the defect most, with chemical potentials, counted from the elements at 0 K, of −1.23 eV for Ni and −5.25 eV for Ba, in equilibrium with O₂ gas at 1000 K and 1 bar and solid NiO from the Materials Project. Under the conditions that favour it least, it costs 1.67 eV more.", "At a charge of +1 the defect can capture an electron from the conduction-band bottom, which frees 1.91 eV. Its luminescence isn't settled, since its level (+1/0) turns on whether one of its orbitals moves with a band edge, which is in doubt, so these numbers are only for information. The atoms then move, by 10.1 amu^½ Å in mass-weighted distance, and give 0.54 eV to phonons, so the emission peaks at 1.37 eV. Of that relaxation, 0.21 eV is the correction for the cell's size, mostly for the ions' polarisation beyond it. The motion and its forces are only those within the cell. By the forces that set off that motion, the phonons' mean energy is 51 meV, and so the Huang–Rhys factor is 11. That makes the band 0.39 eV wide at half its height in the cold, and 0.45 eV at 300 K. The two states' parabolas cross 0.86 eV up, which is the classical barrier to capture without light. Any error in HSE06's gap passes into these energies.", "At a charge of 0, −1 and −2 at least one starting structure didn't settle, or rearranged the whole cell, and is left out. Where Ni has a partly filled d or f shell, its levels are less sure, since r²SCAN misplaces such a shell. This method has missed carriers that trap themselves on low-spin Co in its oxides, so it may miss one on Ni here, and a level near a band edge may in truth be deeper.", "These further numbers aren't settled. States at a charge of 0 and −2 aren't counted, since the whole cell rearranged. If they are counted, then by r²SCAN's own states, at +1, 0, −1 and −2, (−1/−2) lies 1.19 eV below the conduction-band bottom, and the uncounted state at a charge of 0 misses being stable by 0.06 eV.", "Places off the site weren't searched at a charge of +2, and so small an ion may lie lower at one. Only the nearest neighbours are listed, so longer bonds may be left out. The host's Ni may turn high-spin beside a defect, which wasn't sought, so lower states may have been missed."]}, "run_times": {"this_property": ["Our DFT code, r²SCAN single point (10 atoms, 80 k-points): 6 s on 4 vCPUs (AMD EPYC).", "Our DFT code, HSE06 single point with band energies (10 atoms, 80 k-points, bands at 2 k-points): 32 s on 16 vCPUs (AMD EPYC).", "Our DFT code, r²SCAN single point with band energies (10 atoms, 150 k-points, bands at 4 k-points): 6 s on 4 vCPUs (AMD EPYC).", "Our DFT code, r²SCAN DFPT Γ-point phonons, permittivity and Born charges with their ground state (10 atoms, 150 k-points, further k-points of its own for the field's response): 18 s on 16 vCPUs (AMD EPYC).", "Our DFT code, r²SCAN DFPT Γ-point phonons with their ground state (10 atoms, 576 k-points): 37 s on 16 vCPUs (AMD EPYC).", "pydefect, finite-size charge corrections, 26 runs: 2 to 3 s each on 4 vCPUs, summing to 66 s.", "Its runs, timed or not, include those on the perfect crystal, and any on an element, but not those behind its hull of competing phases."]}}